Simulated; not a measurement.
{"formula": "SrLaAsSe", "space_group": "R3m", "property": "point defect", "of": {"defect": "La vacancy"}, "method": {"name": "r²SCAN+rVV10 supercell at one k-point, searched from several starting structures in PBEsol, corrected for its size, and set against HSE06's band edges", "program": "VASP 6.6.1, with our DFT code for the band edges and the permittivity, and pydefect 0.10.1 for the correction"}, "notes": ["Charges from +3 to −3 were calculated, in a supercell of 48 atoms whose images lie 11.7 Å apart. There, at one mean-value k-point, away from Γ, VASP relaxed 31 defect structures with PBEsol, and then, with r²SCAN+rVV10, the best at each charge that the defect held. A relaxation stops, often at its first step in the second functional, once it is predicted to gain under 4 meV more in the first or 8 meV in the second, and that gain is counted. One that runs out of steps may have up to 50 meV left. The size correction (after Kumagai and Oba) uses a static permittivity of 14.8 to 19.6 by axis.", "The remaining notes are on the crystal's structure and ground state.", "The gap in r²SCAN+rVV10 is typically 20 to 30% too narrow, by our tests."], "caution": "Some of these results are doubtful; see the notes after them.", "structure": {"cell": {"a": 4.402, "c": 21.583}, "sites": [["Sr", "3a", 0, 0, 0], ["La", "3a", 0, 0, 0.4933], ["As", "3a", 0, 0, 0.753], ["Se", "3a", 0, 0, 0.2456]], "relaxed_in": "r²SCAN+rVV10", "starting_structure": "a calculated one from the Alexandria database"}, "values": {"host_band_gap_eV": 1.36, "stable_charges": [3, 2, 1, -3], "transition_levels": [{"charges": "+3/+2", "above_valence_band_eV": 0.15, "below_conduction_band_eV": 1.22}, {"charges": "+2/+1", "above_valence_band_eV": 0.6, "below_conduction_band_eV": 0.77}, {"charges": "+1/-3", "above_valence_band_eV": 0.85, "below_conduction_band_eV": 0.51}], "formation_energy_with_fermi_level_at_valence_band_top_eV": {"+3": 1.78, "+2": 1.92, "+1": 2.52, "-1": 4.57, "-2": 5.26, "-3": 5.94}, "formation_energy_with_fermi_level_in_mid_gap_eV": 3.2, "growth_for_these_energies": {"favours_the_defect": "most", "chemical_potentials_from_elements_at_0_K_eV": {"La": -3.58}, "in_equilibrium_with": ["the phases into which the crystal would decompose, in its place", "solid LaAs from the Materials Project", "solid LaAs₂ from the Materials Project"]}, "opposite_growth": {"chemical_potentials_from_elements_at_0_K_eV": {"La": -0.44}, "in_equilibrium_with": ["the phases into which the crystal would decompose, in its place", "solid LaAs from the Materials Project", "solid SrSe from the Materials Project", "solid La₆As₅Se from Alexandria", "solid Sr₃LaAs₃ from Alexandria"], "adds_to_formation_energy_eV": 3.14}, "unpaired_electrons": {"+3": 0, "+2": 1, "+1": 0, "-3": 0}, "capture_of_a_carrier": {"charge_before": -2, "captures": "electron", "zero_phonon_line_eV": 0.69, "relaxation_energy_eV": 0.27, "mean_phonon_energy_meV": 18, "huang_rhys_factor": 14.8, "classical_barrier_to_nonradiative_capture_eV": 0.16, "emission_peak_if_radiative_eV": 0.42, "emission_width_at_300_K_eV": 0.28}}, "ground_state": {"method": "r²SCAN+rVV10", "program": "our DFT code", "energy_above_hull_meV_per_atom": 65, "magnetic_order": "none"}, "notes_on_the_results": {"notes": ["Aligned by the mean electrostatic potential, HSE06's valence-band top lies 0.18 eV below r²SCAN+rVV10's, and its conduction-band bottom 0.08 eV above r²SCAN+rVV10's, whose gap is 1.10 eV with the supercell's settings. Unless it is said below, a deep level stays put while those edges move, so its depth changes by that edge's shift.", "The level (+1/−3) takes more than one electron at once (negative U), and there the charge 0 lies 0.50 eV higher by a hydrogen-like estimate, −1 lies 0.34 eV higher and −2 lies 0.18 eV higher.", "At a charge of −3, its 3 nearest As (at first 3.00 Å away) move about 0.15 Å outwards, and its 3 nearest Se (at first 3.14 Å away) move about 0.15 Å outwards. At a charge of +1, one As atom nearby moves 2.5 Å, into the empty site, and then has 2 As at 2.53 Å. At a charge of +2, with one unpaired electron and 58% of the atoms' spin on one As, one As atom nearby moves 2.6 Å, into the empty site, and then has 2 As at 2.44 Å. At a charge of +3, one As atom nearby moves 3.5 Å, into the empty site, and then has 2 As at 2.46 Å and 1 Se at 2.67 Å.", "These energies put the crystal 65 meV per atom above its competing phases of other formulas, so it is taken as level with them, which narrows the chemical potentials' range or fixes them.", "At a charge of −2 the defect can capture an electron from the conduction-band bottom, which frees 0.69 eV. The atoms then move, by 2.2 amu^½ Å in mass-weighted distance, and give 0.27 eV to phonons, so the emission peaks at 0.42 eV. Of that relaxation, 0.14 eV is the correction for the cell's size, mostly for the ions' polarisation beyond it. The motion and its forces are only those within the cell. By the forces that set off that motion, the phonons' mean energy is 18 meV, and so the Huang–Rhys factor is 15. That makes the band 0.17 eV wide at half its height in the cold, and 0.28 eV at 300 K. The two states' parabolas cross 0.16 eV up, which is the classical barrier to capture without light. Any error in HSE06's gap passes into these energies. This capture is at the level (−2/−3), 0.67 eV above the valence-band top and 0.69 eV below the conduction-band bottom. That isn't among the levels above, since the state at a charge of −2 misses being stable by 0.18 eV where it comes nearest. In that state, with one unpaired electron and 50% of the atoms' spin on one As, its 3 nearest As (at first 3.00 Å away) move about 0.1 Å outwards, and its 3 nearest Se (at first 3.14 Å away) move about 0.15 Å outwards. Stiff modes rule the phonons' mean energy, so the Huang–Rhys factor is a lower bound. In our tests in GaN, this method's emission peaks were 0.15 to 0.9 eV too low.", "At a charge of −1 or above, the vacancy's holes can bond the anions around it in many ways. So further starting structures brought those anions together, or moved one towards the empty site. The most promising new structures, if any, were also relaxed in r²SCAN+rVV10, and count where it finds them clearly lower. A still lower one isn't ruled out. Much of the conduction-band bottom lies on La, whose 4f levels r²SCAN+rVV10 misplaces, so the defect's levels are less sure than usual. That near the valence-band top, and at so high a charge, (+3/+2) may not lie in the gap at all, given the error of the correction for the cell's size.", "No growth is in equilibrium with so unstable a crystal. Its own atoms' chemical potentials are on average 0.07 eV higher than those that are used, and one element's may be many times that, which would shift the formation energies, but not the levels.", "The size correction reaches 1.7 eV, so the energy at a charge of −3 is less sure. The level (+3/+2) lies inside r²SCAN's own valence band, and would leave the gap if it moved with that edge to HSE06's. At a charge of +3 it has in effect become As on La's site beside a vacancy of As. No barrier to that change was calculated, so a plain vacancy may persist, with other levels. Only the nearest neighbours are listed, so longer bonds may be left out."], "on_the_method": {"known_error": "This sort of defect wasn't checked systematically, but donors' levels deeper than 0.1 eV were 0.4 eV from measured ones on average, and anion vacancies' 0.6 eV; formation energies were 0.5 eV off for Schottky and Frenkel pairs, nearly all in halides, and a like calculation of neutral oxygen vacancies was 0.8 eV off."}}, "run_times": {"this_property": ["Our DFT code, r²SCAN single point, 2 runs (4 atoms): 5 s (108 k-points) and 9 s (338 k-points) on 4 vCPUs (AMD EPYC).", "Our DFT code, r²SCAN single point with band energies, 3 runs (4 atoms): from 5 s (108 k-points, bands at 8 k-points) to 11 s (108 k-points, bands at 69 k-points) on 4 vCPUs (AMD EPYC), summing to 24 s.", "Our DFT code, HSE06 single point (4 atoms, 108 k-points): 16 s on 16 vCPUs (AMD EPYC).", "Our DFT code, r²SCAN DFPT Γ-point phonons, permittivity and Born charges with their ground state (4 atoms, 196 k-points, further k-points of its own for the field's response): 23 s on 16 vCPUs (AMD EPYC).", "pydefect, finite-size charge corrections, 40 runs: 1 to 4 s each on 4 vCPUs, summing to 98 s.", "Its runs, timed or not, include those on the perfect crystal, and any on an element, but not those behind its hull of competing phases."]}}